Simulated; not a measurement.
{"material": "amorphous Nb₅₃La₄₇ oxide", "nominal_atomic_percent": {"La": 15.51, "Nb": 17.49, "O": 67.0}, "how_its_cells_were_made": "The learned potential PET-MAD-S 1.6 cooled 6 melts of about 101 atoms (starting temperature 3700 to 4300 K) at 80 to 94 K/ps, with its pressure corrected to DFT's, to 45% of their starting temperature, and then to 300 K in a few ps. VASP, in r²SCAN+rVV10 without spin, then relaxed each glass's atoms and volume at 0 K. Springs kept the hot anions from pairing. So fast a quench leaves more disorder than a real glass has, and the composition may really crystallise or unmix.", "cell": "Number 5 of 6. One cell's values scatter about the glass's.", "atoms_in_the_cell": {"La": 15, "Nb": 17, "O": 65}, "structure": {"method": "A learned potential's quench, last relaxed in r²SCAN+rVV10 by our DFT code.", "cubic_cell_side_angstrom": 11.071, "positions_angstrom": {"La": [[6.46, 4.19, 2.53], [5.37, 7.59, 8.33], [8.23, 10.15, 1.25], [4.3, 4.83, 5.78], [6.61, 1.75, 5.9], [0.54, 5.26, 7.07], [6.82, 4.15, 8.83], [1.58, 1.07, 5.18], [9.37, 7.55, 9.31], [3.0, 6.85, 2.63], [1.47, 1.84, 1.34], [9.71, 6.44, 2.85], [9.1, 3.15, 0.22], [8.84, 9.91, 4.91], [3.76, 9.68, 0.29]], "Nb": [[4.45, 1.66, 2.7], [9.76, 2.0, 7.57], [9.68, 3.06, 4.2], [8.15, 5.36, 5.96], [3.8, 10.77, 7.73], [0.19, 9.6, 7.28], [0.43, 9.58, 2.41], [4.92, 9.94, 4.74], [6.71, 6.67, 0.19], [6.46, 7.51, 3.5], [0.54, 5.48, 0.12], [3.42, 2.72, 8.47], [7.38, 10.66, 8.79], [2.71, 7.92, 6.01], [10.96, 10.74, 10.28], [4.04, 4.67, 11.02], [5.66, 1.44, 10.8]], "O": [[2.51, 3.87, 7.17], [6.44, 5.6, 6.82], [2.52, 1.25, 7.54], [9.84, 10.59, 2.85], [8.99, 3.72, 2.54], [10.06, 4.86, 4.98], [9.27, 5.74, 7.47], [4.43, 10.89, 3.06], [4.38, 9.09, 6.58], [10.84, 10.85, 5.87], [4.13, 0.94, 9.3], [2.82, 2.16, 3.36], [8.17, 6.79, 4.81], [6.59, 10.87, 4.6], [7.31, 1.79, 9.81], [5.36, 2.64, 4.05], [4.13, 0.35, 5.68], [7.35, 8.92, 8.3], [5.37, 7.89, 10.7], [9.67, 8.76, 6.97], [1.61, 11.03, 10.89], [10.04, 3.01, 9.03], [6.19, 8.44, 5.12], [5.78, 0.02, 7.69], [5.01, 3.07, 10.01], [0.33, 3.67, 0.46], [0.18, 2.44, 3.49], [0.73, 6.17, 1.93], [2.56, 5.76, 0.27], [0.93, 7.7, 6.71], [7.39, 6.31, 2.15], [6.43, 1.72, 1.46], [3.29, 8.71, 4.33], [0.24, 9.09, 9.16], [3.62, 9.4, 8.99], [8.81, 1.53, 4.8], [7.58, 3.96, 4.78], [8.03, 8.64, 3.02], [3.59, 6.67, 7.11], [10.57, 9.35, 0.66], [1.42, 11.04, 2.99], [2.59, 3.42, 10.0], [8.89, 10.34, 9.94], [8.03, 8.01, 0.28], [2.09, 8.72, 1.6], [6.16, 10.65, 10.5], [4.75, 5.45, 9.47], [5.25, 8.43, 2.48], [10.29, 1.05, 0.36], [10.93, 2.69, 6.29], [2.44, 6.27, 4.9], [0.43, 6.04, 9.36], [8.37, 0.49, 7.4], [11.05, 8.32, 3.68], [5.04, 3.09, 7.37], [4.0, 0.97, 0.83], [4.21, 3.42, 1.52], [10.88, 0.39, 8.43], [2.1, 9.9, 6.68], [5.31, 5.94, 3.91], [7.28, 6.41, 9.45], [5.03, 5.83, 1.15], [7.11, 4.55, 0.15], [8.24, 3.14, 7.12], [9.75, 5.8, 0.3]]}}, "density": {"method": "The volume that VASP's r²SCAN+rVV10 gave after the learned potential's quench.", "known_error": "It was 4% from the measured density (root mean square) in 45 oxide glasses and dense films.", "g_per_cm3": 5.76}, "thermal_conductivity": {"method": "Calculated by the harmonic theory of Allen and Feldman, in r²SCAN+rVV10 without spin, by our plane-wave PAW DFT code. That relaxed the cell's atoms again at its volume, to 0.003 eV/Å, and found its force constants by perturbation theory, at 500 eV and Γ. They were interpolated to 4×4×4 wavevectors, with the long-ranged forces of the Born charges. A mode's diffusivity sums its couplings to the others by the heat flux, and we gave that sum's delta function a Gaussian's standard deviation of 1.1 meV, which is four spacings of the lower half of the modes. The modes have Bose–Einstein statistics, and the structure is frozen at every temperature. Anharmonicity, the long free paths of sound waves, any electrons' heat and a film's interfaces are left out.", "known_error": "It usually reads low, and it failed its check on films. For about 55 bulk oxide glasses at room temperature, it gave a median 0.8 of the measured value, and 0.65 to 1.1 for eight in ten. About a quarter of those were measured as diffusivities, which we multiplied by our own heat capacities. For 19 oxide and nitride films the median was 0.8 too, but that range was 0.5 to 1.6, and it predicted the changes between one laboratory's films no better than assuming none. In–Zn and In–Ga–Zn oxides read 0.45 to 0.75, and no oxide of Hf or Zr could be checked. Other temperatures are nearly unchecked, and the cold values can be much lower still, as Si₃N₄'s was at 100 K.", "at_300_k_w_per_m_k": 0.712, "along_x_y_and_z_at_300_k_w_per_m_k": [0.722, 0.684, 0.73], "by_temperature_w_per_m_k": {"100 K": 0.363, "150 K": 0.495, "200 K": 0.592, "250 K": 0.662, "300 K": 0.712, "400 K": 0.775, "500 K": 0.81, "600 K": 0.832}}, "dielectric_response": {"method": "Perturbation theory in r²SCAN+rVV10 by our DFT code, on a shifted 2×2×2 mesh, with the ions' part from the harmonic modes at Γ. One soft mode can dominate that part in a cell.", "known_error": "These weren't themselves checked against measurements. In 356 oxide cells both constants were a median 2% above those of a method in VASP, whose static constant erred by about 25% against measured oxides. That one was 1.6 to 1.8 times too high for five of nine films with much La or Zr, and only 0.4 to 0.6 of the four highest measured constants, those of Nb₂O₅, SrTa₂O₆, LaLuO₃ and a bismuth borate.", "electronic_dielectric_constant": 4.6, "static_dielectric_constant": 23.8, "mean_born_charges_e": {"La": 4.41, "Nb": 5.69, "O": -2.51}}, "run_times": ["r²SCAN+rVV10 relaxation, perturbation theory with a field and Allen–Feldman sums in our DFT code (97 atoms): 538 s on 16 vCPUs (AMD EPYC)."]}